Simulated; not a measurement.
{"series": "Mo((CH3)3CN)2* → Mo((CH3)3CN)* + (CH3)3CN*, on the clean faces of conductors", "what_changes": "the face", "about": "These values are gathered from the members' own records, and the series may have further members that aren't given here. A pair of members is compared in the methods that have both. The methods disagree on it if two put it in opposite orders, each by more than any stated margin, and it's otherwise too close to tell if one is within that margin. Signs are counted likewise. A percentage is null where the mean size is within the margin. Agreement between methods doesn't show that they're right.", "quantities": [{"quantity": "the reaction's energy, in eV", "methods_and_checks": ["Plane-wave PAW DFT. rev-vdW-DF2 made the structures and vibrations, from starts that learned potentials proposed, and r²SCAN+rVV10, optB88-vdW and RPBE are single points on those structures. optB88-vdW is close kin to rev-vdW-DF2, so their agreement shows little, and RPBE has no dispersion, so it binds large fragments too weakly. A star marks what is adsorbed. Each fragment is alone in its cell on a clean face, where a film that grows is crowded and rough. Energies are electronic, with no zero-point energy unless they say so. Against 9 binding energies of H, O and small molecules on Ru, Rh and Ir, derived from measurements, the mean absolute error was 0.33 eV (29% of the mean size) in rev-vdW-DF2, 0.49 (43%) in r²SCAN+rVV10, 0.33 (29%) in optB88-vdW and 0.29 (25%) in RPBE. In rev-vdW-DF2, all of them were too strong. RPBE's error is mostly that of NH₃ and two alkanes, which it binds too weakly or not at all. In rev-vdW-DF2, 7 differences between them of over 0.2 eV (0.61 on average) were 25% off, and 100% had the right sign. So rev-vdW-DF2 missed our pass mark (0.2 eV and 25%, with differences under 50% off and 85% right in sign). Trends between faces are barely tested. No measured case had a halogen, a precursor or a large ligand, or was on Mo or a compound. In all 26 whole reactions that were checked against tabulated enthalpies (of metal halides, carbonyls and RuO₄), all four methods put the way from the gaseous precursor to the film too far uphill, by a mean 1.6 to 1.9 eV a molecule (47% to 57% of the mean size). Their spread doesn't show this error, and how it's shared among the steps is unknown."], "members": [{"member": "Mo(110)", "note": "Mo((CH3)3CN)2* has a ligand that touches its Mo only by another atom than the usual N, which is 3.46 Å away. Mo((CH3)3CN)* has a ligand that touches its Mo only by another atom than the usual N, which is 3.47 Å away. Mo((CH3)3CN)* is 0.47 eV higher in rev-vdW-DF2 in the lowest pose found with no bond past the usual limit.", "rev-vdW-DF2": -0.32, "r²SCAN+rVV10": -0.29, "optB88-vdW": -0.4, "RPBE": -0.63}, {"member": "Mo(111)", "rev-vdW-DF2": 0.7, "r²SCAN+rVV10": 0.76, "optB88-vdW": 0.74, "RPBE": 0.74}, {"member": "Mo(321)", "rev-vdW-DF2": -0.02, "r²SCAN+rVV10": -0.03, "optB88-vdW": -0.03, "RPBE": -0.41}, {"member": "Mo₃Si(110)", "rev-vdW-DF2": 0.25, "r²SCAN+rVV10": 0.23, "optB88-vdW": 0.34, "RPBE": 0.54}, {"member": "Mo₅Si₃(110)", "rev-vdW-DF2": -0.21, "r²SCAN+rVV10": -0.27, "optB88-vdW": -0.16, "RPBE": -0.27}, {"member": "hexagonal MoSi₂(10-11)", "rev-vdW-DF2": -0.44, "r²SCAN+rVV10": -0.44, "optB88-vdW": -0.44, "RPBE": -0.45}, {"member": "tetragonal MoSi₂(110)", "rev-vdW-DF2": 0.47, "r²SCAN+rVV10": 0.37, "optB88-vdW": 0.52, "RPBE": 0.62}, {"member": "tetragonal MoSi₂(112)", "rev-vdW-DF2": -0.15, "r²SCAN+rVV10": -0.09, "optB88-vdW": -0.14, "RPBE": -0.35}, {"member": "β-Mo₂N(001)", "note": "Mo((CH3)3CN)2* had the program's warning on its electronic state: density in vacuum. Mo((CH3)3CN)* had the program's warning on its electronic state: density in vacuum.", "r²SCAN+rVV10": 1.44, "optB88-vdW": 1.23, "RPBE": 1.34}]}, {"quantity": "the barrier, as the rise from the reactants to the highest of them, the top and the products, in eV", "methods_and_checks": ["Plane-wave PAW DFT. rev-vdW-DF2 made the structures and vibrations, from starts that learned potentials proposed, and r²SCAN+rVV10, optB88-vdW and RPBE are single points on those structures. optB88-vdW is close kin to rev-vdW-DF2, so their agreement shows little, and RPBE has no dispersion, so it binds large fragments too weakly. A star marks what is adsorbed. Each fragment is alone in its cell on a clean face, where a film that grows is crowded and rough. Energies are electronic, with no zero-point energy unless they say so. Against 15 barriers of small molecules on Ru, Rh, Ir and NiAl, derived from measurements (three are those of functionals that match molecular beams, one of them RPBE), the mean absolute error was 0.41 eV (46% of the mean size) in rev-vdW-DF2, 0.50 (55%) in r²SCAN+rVV10, 0.35 (39%) in optB88-vdW and 0.16 (18%) in RPBE. On average rev-vdW-DF2 put the 7 from the gas 0.56 eV (77%) too low, the 5 splittings on the surface 0.29 eV (31%) too low and the 3 recombinations 0.28 eV (22%) too high. In rev-vdW-DF2, 29 differences between them of over 0.2 eV (0.87 on average) were 58% off, and 86% had the right sign. So rev-vdW-DF2 missed our pass mark (0.2 eV and 25%, with differences under 50% off and 85% right in sign). RPBE met it. Trends between faces are barely tested. No measured case had a halogen, a precursor or a large ligand, or was on Mo or a silicide. In all 26 whole reactions that were checked against tabulated enthalpies (of metal halides, carbonyls and RuO₄), all four methods put the way from the gaseous precursor to the film too far uphill, by a mean 1.6 to 1.9 eV a molecule (47% to 57% of the mean size). Their spread doesn't show this error, and how it's shared among the steps is unknown."], "members": [{"member": "Mo(110)", "note": "The saddle's mode hardly changes the reacting Mo–C distance, so it's mainly another motion, such as a turn, a slide or an approach to the slab. Mo((CH3)3CN)2* has a ligand that touches its Mo only by another atom than the usual N, which is 3.46 Å away. Mo((CH3)3CN)* has a ligand that touches its Mo only by another atom than the usual N, which is 3.47 Å away. Mo((CH3)3CN)* is 0.47 eV higher in rev-vdW-DF2 in the lowest pose found with no bond past the usual limit.", "rev-vdW-DF2": 0.5, "r²SCAN+rVV10": 0.53, "optB88-vdW": 0.45, "RPBE": 0.32}, {"member": "Mo(111)", "rev-vdW-DF2": 1.25, "r²SCAN+rVV10": 1.34, "optB88-vdW": 1.25, "RPBE": 1.29}, {"member": "Mo(321)", "rev-vdW-DF2": 0.65, "r²SCAN+rVV10": 0.67, "optB88-vdW": 0.63, "RPBE": 0.55}, {"member": "Mo₃Si(110)", "r²SCAN+rVV10": 1.25, "optB88-vdW": 1.23, "RPBE": 1.51}, {"member": "Mo₅Si₃(110)", "note": "On the lowest proposed path DFT found no saddle, and its start relaxed straight to the products.", "r²SCAN+rVV10": 0.0, "optB88-vdW": 0.05, "RPBE": 0.03}, {"member": "hexagonal MoSi₂(10-11)", "rev-vdW-DF2": 0.63, "r²SCAN+rVV10": 0.68, "optB88-vdW": 0.62, "RPBE": 0.38}, {"member": "tetragonal MoSi₂(110)", "rev-vdW-DF2": 1.35, "r²SCAN+rVV10": 1.41, "optB88-vdW": 1.39, "RPBE": 1.62}, {"member": "tetragonal MoSi₂(112)", "note": "On a rigid slab the saddle has no imaginary mode, so its lowest one is left out of the rates. ", "rev-vdW-DF2": 1.24, "r²SCAN+rVV10": 1.34, "optB88-vdW": 1.24, "RPBE": 1.39}, {"member": "β-Mo₂N(001)", "note": "Mo((CH3)3CN)2* had the program's warning on its electronic state: density in vacuum. Mo((CH3)3CN)* had the program's warning on its electronic state: density in vacuum.", "rev-vdW-DF2": 1.78, "r²SCAN+rVV10": 1.86, "optB88-vdW": 1.71, "RPBE": 1.78}]}]}